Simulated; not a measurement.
{"formula": "PtAuSb", "space_group": "C2/m", "property": "Mössbauer parameters", "of": {"nucleus": "197Au"}, "method": {"name": "r²SCAN", "program": "dft", "known_error": "Those of linear gold(I) were 11 to 38% too small, and those of square-planar gold(III) up to 1.9 mm/s off, most of all where the measured one is near zero."}, "notes": ["Spin–orbit coupling is left out, which can move the gradients at and beside Pt, Au and Sb. In our tests it moved some heavy elements' by next to nothing, and Bi's in Bi₂Se₃ by over half."], "values": {"sites": {"Au": {"isomer_shift_mm_per_s": null, "quadrupole_splitting_mm_per_s": -1.61, "Vzz_1e21_V_per_m2": -15.0, "asymmetry": 0.26, "Vzz_axis": "along c (towards a neighbouring Au)"}}}, "structure": {"cell": {"a": 12.039, "b": 3.81, "c": 5.449, "beta": 109.5}, "sites": [["Pt", "4i", 0.1399, 0, 0.1721], ["Au", "4i", 0.4775, 0, 0.2375], ["Sb", "4i", 0.1931, 0, 0.6967]], "relaxed_in": "r²SCAN", "starting_structure": "a calculated one from the Alexandria database"}, "ground_state": {"method": "r²SCAN", "program": "dft", "energy_above_hull_meV_per_atom": 112, "magnetic_order": "none"}, "notes_on_the_results": {"notes": ["The parameters are for atoms at rest. Velocities are for the γ ray of 77.3 keV. The splitting has the sign of eQVzz, for the ground level's tabulated quadrupole moment Q of +547 mb (Stone, IAEA, INDC(NDS)-0833, 2021).", "At Au the isomer shift comes out as +1.62 mm/s.", "By Löwdin's projections in the DFT code, Au's d orbitals hold 9.69 electrons, and dxy + dx²−y² − (dxz + dyz)/2 − dz² is +0.02, with z along the axis of Vzz. These counts move charge from anions to cations, so they compare only between sites with like neighbours, and to about 0.03 electron. A positive imbalance makes Vzz more positive, but uneven p orbitals, which aren't counted, often outweigh it.", "The isomer shift is against a source in Pt, from the density at the nucleus by a straight line that is fitted to the measured shifts of 12 sites. It misses those by nearly a fifth of their range, so the shift isn't given as a value."]}, "run_times": {"this_property": ["r²SCAN single point with electric field gradients (6 atoms, 3,645 k-points): 25 s on 16 vCPUs (Intel Xeon).", "r²SCAN single point with electric field gradients on a coarser k-mesh as a check (6 atoms, 1,728 k-points): 56 s on 4 vCPUs (Intel Xeon).", "r²SCAN single point (6 atoms, 800 k-points): 69 s on 4 vCPUs (Intel Xeon).", "Together these used 15 vCPU-minutes."]}}